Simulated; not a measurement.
{"series": "Ions by the loss of F from HfF₄₋ₙ(OH)ₙ, in the gas", "what_changes": "the number of F ligands that OH replaces, n", "about": "These values are gathered from the members' own records, and the series may have further members that aren't given here. A pair of members is compared in the methods that have both. The methods disagree on it if two put it in opposite orders, each by more than any stated margin, and it's otherwise too close to tell if one is within that margin. Signs are counted likewise. A percentage is null where the mean size is within the margin. Agreement between methods doesn't show that they're right.", "quantities": [{"quantity": "the threshold at 0 K of dissociative attachment, with the electron on what is lost, in eV", "methods_and_checks": ["A threshold is the least energy that an electron has to bring for the parts at rest, with no barrier or resonance calculated, and a negative one means that the step gives out energy. Single points in PySCF, in a triple-zeta basis with diffuse functions (quadruple zeta for CCSD(T)), on ωB97X-D3(BJ) structures, with a shared spin–orbit shift and, unless the value is vertical, zero-point energy. A member may never have been made. Each ion has the lowest form that any start reached. Other isomers weren't searched for, and may lie lower. Thresholds of attachment aren't checked against measurements."], "members": [{"member": "e⁻ + HfF4 → HfF3 + F⁻", "ωB97M-V": 3.6, "PBE0-D3(BJ)": 3.54, "r²SCAN-D4": 3.62, "B2GP-PLYP-D3(BJ)": 3.56, "CCSD(T)": 3.61}, {"member": "e⁻ + HfF3(OH) → HfF2(OH) + F⁻", "ωB97M-V": 3.61, "PBE0-D3(BJ)": 3.55, "r²SCAN-D4": 3.62, "B2GP-PLYP-D3(BJ)": 3.57, "CCSD(T)": 3.61}, {"member": "e⁻ + HfF2(OH)2 → HfF(OH)2 + F⁻", "ωB97M-V": 3.62, "PBE0-D3(BJ)": 3.54, "r²SCAN-D4": 3.61, "B2GP-PLYP-D3(BJ)": 3.57, "CCSD(T)": 3.6}, {"member": "e⁻ + HfF(OH)3 → Hf(OH)3 + F⁻", "ωB97M-V": 3.61, "PBE0-D3(BJ)": 3.54, "r²SCAN-D4": 3.6, "B2GP-PLYP-D3(BJ)": 3.57, "CCSD(T)": 3.59}], "agreement": {"margin": 0.05, "all methods": {"on_each_member's_sign": {"agree": 4, "disagree": 0}, "on_each_pair's_order": {"agree": 0, "disagree": 0, "too_close_to_tell": 6}}, "PBE0-D3(BJ) against ωB97M-V": {"on_each_member's_sign": {"agree": 4, "disagree": 0}, "on_each_pair's_order": {"agree": 0, "disagree": 0, "too_close_to_tell": 6}, "mean_difference": -0.0675, "mean_absolute_difference_as_percent_of_the_mean_size": 1.9, "mean_absolute_difference_in_changes_between_members_as_percent_of_their_mean_size": null}, "r²SCAN-D4 against ωB97M-V": {"on_each_member's_sign": {"agree": 4, "disagree": 0}, "on_each_pair's_order": {"agree": 0, "disagree": 0, "too_close_to_tell": 6}, "mean_difference": 0.0025, "mean_absolute_difference_as_percent_of_the_mean_size": 0.3, "mean_absolute_difference_in_changes_between_members_as_percent_of_their_mean_size": null}, "B2GP-PLYP-D3(BJ) against ωB97M-V": {"on_each_member's_sign": {"agree": 4, "disagree": 0}, "on_each_pair's_order": {"agree": 0, "disagree": 0, "too_close_to_tell": 6}, "mean_difference": -0.0425, "mean_absolute_difference_as_percent_of_the_mean_size": 1.2, "mean_absolute_difference_in_changes_between_members_as_percent_of_their_mean_size": null}, "CCSD(T) against ωB97M-V": {"on_each_member's_sign": {"agree": 4, "disagree": 0}, "on_each_pair's_order": {"agree": 0, "disagree": 0, "too_close_to_tell": 6}, "mean_difference": -0.0075, "mean_absolute_difference_as_percent_of_the_mean_size": 0.3, "mean_absolute_difference_in_changes_between_members_as_percent_of_their_mean_size": null}}}, {"quantity": "the threshold at 0 K of dissociative ionisation, in eV", "methods_and_checks": ["A threshold is the least energy that an electron has to bring for the parts at rest, with no barrier or resonance calculated, and a negative one means that the step gives out energy. Single points in PySCF, in a triple-zeta basis with diffuse functions (quadruple zeta for CCSD(T)), on ωB97X-D3(BJ) structures, with a shared spin–orbit shift and, unless the value is vertical, zero-point energy. A member may never have been made. Each ion has the lowest form that any start reached. Other isomers weren't searched for, and may lie lower. The check that follows covers only the members that are marked as within it. On 16 measured thresholds of dissociative ionisation (of halomethanes, three hydrides and three carbonyls), ωB97M-V is off by a mean of 0.25 eV (2.1%), which passes the limit of 3% that was set beforehand, as do its trends."], "members": [{"member": "e⁻ + HfF4 → HfF3⁺ + F + 2 e⁻", "ωB97M-V": 14.93, "PBE0-D3(BJ)": 14.81, "r²SCAN-D4": 14.95, "B2GP-PLYP-D3(BJ)": 14.97, "CCSD(T)": 14.98}, {"member": "e⁻ + HfF3(OH) → HfF2(OH)⁺ + F + 2 e⁻", "ωB97M-V": 14.35, "PBE0-D3(BJ)": 14.22, "r²SCAN-D4": 14.37, "B2GP-PLYP-D3(BJ)": 14.38, "CCSD(T)": 14.41}, {"member": "e⁻ + HfF2(OH)2 → HfF(OH)2⁺ + F + 2 e⁻", "ωB97M-V": 13.82, "PBE0-D3(BJ)": 13.67, "r²SCAN-D4": 13.83, "B2GP-PLYP-D3(BJ)": 13.84, "CCSD(T)": 13.87}, {"member": "e⁻ + HfF(OH)3 → Hf(OH)3⁺ + F + 2 e⁻", "ωB97M-V": 13.32, "PBE0-D3(BJ)": 13.17, "r²SCAN-D4": 13.34, "B2GP-PLYP-D3(BJ)": 13.34, "CCSD(T)": 13.38}], "agreement": {"margin": 0.05, "all methods": {"on_each_member's_sign": {"agree": 4, "disagree": 0}, "on_each_pair's_order": {"agree": 6, "disagree": 0}}, "PBE0-D3(BJ) against ωB97M-V": {"on_each_member's_sign": {"agree": 4, "disagree": 0}, "on_each_pair's_order": {"agree": 6, "disagree": 0}, "mean_difference": -0.137, "mean_absolute_difference_as_percent_of_the_mean_size": 1.0, "mean_absolute_difference_in_changes_between_members_as_percent_of_their_mean_size": 2.1}, "r²SCAN-D4 against ωB97M-V": {"on_each_member's_sign": {"agree": 4, "disagree": 0}, "on_each_pair's_order": {"agree": 6, "disagree": 0}, "mean_difference": 0.0175, "mean_absolute_difference_as_percent_of_the_mean_size": 0.1, "mean_absolute_difference_in_changes_between_members_as_percent_of_their_mean_size": 0.6}, "B2GP-PLYP-D3(BJ) against ωB97M-V": {"on_each_member's_sign": {"agree": 4, "disagree": 0}, "on_each_pair's_order": {"agree": 6, "disagree": 0}, "mean_difference": 0.0275, "mean_absolute_difference_as_percent_of_the_mean_size": 0.2, "mean_absolute_difference_in_changes_between_members_as_percent_of_their_mean_size": 1.3}, "CCSD(T) against ωB97M-V": {"on_each_member's_sign": {"agree": 4, "disagree": 0}, "on_each_pair's_order": {"agree": 6, "disagree": 0}, "mean_difference": 0.055, "mean_absolute_difference_as_percent_of_the_mean_size": 0.4, "mean_absolute_difference_in_changes_between_members_as_percent_of_their_mean_size": 0.7}}}, {"quantity": "the threshold at 0 K of dissociative attachment, with the electron on what remains, in eV", "methods_and_checks": ["A threshold is the least energy that an electron has to bring for the parts at rest, with no barrier or resonance calculated, and a negative one means that the step gives out energy. Single points in PySCF, in a triple-zeta basis with diffuse functions (quadruple zeta for CCSD(T)), on ωB97X-D3(BJ) structures, with a shared spin–orbit shift and, unless the value is vertical, zero-point energy. A member may never have been made. Each ion has the lowest form that any start reached. Other isomers weren't searched for, and may lie lower. Thresholds of attachment aren't checked against measurements."], "members": [{"member": "e⁻ + HfF4 → HfF3⁻ + F", "ωB97M-V": 5.7, "PBE0-D3(BJ)": 5.64, "r²SCAN-D4": 5.88, "B2GP-PLYP-D3(BJ)": 5.69, "CCSD(T)": 5.63}, {"member": "e⁻ + HfF3(OH) → HfF2(OH)⁻ + F", "ωB97M-V": 6.01, "PBE0-D3(BJ)": 5.9, "r²SCAN-D4": 6.13, "B2GP-PLYP-D3(BJ)": 5.98, "CCSD(T)": 5.91}, {"member": "e⁻ + HfF2(OH)2 → HfF(OH)2⁻ + F", "ωB97M-V": 6.27, "PBE0-D3(BJ)": 6.13, "r²SCAN-D4": 6.35, "B2GP-PLYP-D3(BJ)": 6.24, "CCSD(T)": 6.17}, {"member": "e⁻ + HfF(OH)3 → Hf(OH)3⁻ + F", "ωB97M-V": 6.51, "PBE0-D3(BJ)": 6.34, "r²SCAN-D4": 6.55, "B2GP-PLYP-D3(BJ)": 6.46, "CCSD(T)": 6.39}], "agreement": {"margin": 0.05, "all methods": {"on_each_member's_sign": {"agree": 4, "disagree": 0}, "on_each_pair's_order": {"agree": 6, "disagree": 0}}, "PBE0-D3(BJ) against ωB97M-V": {"on_each_member's_sign": {"agree": 4, "disagree": 0}, "on_each_pair's_order": {"agree": 6, "disagree": 0}, "mean_difference": -0.12, "mean_absolute_difference_as_percent_of_the_mean_size": 2.0, "mean_absolute_difference_in_changes_between_members_as_percent_of_their_mean_size": 13.4}, "r²SCAN-D4 against ωB97M-V": {"on_each_member's_sign": {"agree": 4, "disagree": 0}, "on_each_pair's_order": {"agree": 6, "disagree": 0}, "mean_difference": 0.105, "mean_absolute_difference_as_percent_of_the_mean_size": 1.7, "mean_absolute_difference_in_changes_between_members_as_percent_of_their_mean_size": 17.1}, "B2GP-PLYP-D3(BJ) against ωB97M-V": {"on_each_member's_sign": {"agree": 4, "disagree": 0}, "on_each_pair's_order": {"agree": 6, "disagree": 0}, "mean_difference": -0.03, "mean_absolute_difference_as_percent_of_the_mean_size": 0.5, "mean_absolute_difference_in_changes_between_members_as_percent_of_their_mean_size": 4.5}, "CCSD(T) against ωB97M-V": {"on_each_member's_sign": {"agree": 4, "disagree": 0}, "on_each_pair's_order": {"agree": 6, "disagree": 0}, "mean_difference": -0.0975, "mean_absolute_difference_as_percent_of_the_mean_size": 1.6, "mean_absolute_difference_in_changes_between_members_as_percent_of_their_mean_size": 5.6}}}]}